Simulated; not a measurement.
{"formula": "Ni3V2O8", "space_group": "Cmce", "property": "pair of antisites", "of": {"defect": "Ni and V on each other's sites", "charge": 0}, "method": {"name": "r²SCAN+U (U = 2.4 eV on Ni and 1 eV on V) supercell, relaxed in a fixed cell", "program": "dft", "known_error": "It wasn't checked against measurement; in our tests larger cells changed it by up to 0.52 eV, and may change it by more where the two atoms aren't neighbours or leave their sites."}, "notes": ["Two nearby atoms of unlike elements, from among Ni and V, were exchanged in a ferrimagnetic supercell of 78 atoms that repeats every 10.1 Å, and all atoms were relaxed in the fixed cell.", "Only the neutral defect was calculated, though in a crystal with a gap a charged one may cost less.", "An element's sites are numbered in the order in which the structure lists them.", "The remaining notes are on the crystal's structure and ground state.", "In our tests on oxides of divalent Mn or Ni, the gap in r²SCAN with a U was mostly too narrow, by up to 1.8 eV.", "r²SCAN+U can choose the wrong magnetic order, or give one to a crystal that really has none."], "caution": "Some of these results are doubtful; see the notes after them.", "structure": {"cell": {"a": 5.92, "b": 11.402, "c": 8.238}, "sites": [["Ni", "4a", 0, 0, 0], ["Ni", "8e", 0.25, 0.1304, 0.25], ["V", "8f", 0, 0.124, 0.6188], ["O", "8f", 0, -0.0004, 0.2459], ["O", "8f", 0, 0.2489, 0.2298], ["O", "16g", 0.2338, 0.1187, 0.4992]], "relaxed_in": "r²SCAN+U (U = 2.4 eV on Ni and 1 eV on V)", "starting_structure": "a measured one from the Crystallography Open Database"}, "values": {"energy_to_exchange_two_nearby_atoms_eV": 3.3}, "ground_state": {"method": "r²SCAN+U", "program": "dft", "energy_above_hull_meV_per_atom": 0, "magnetic_order": "ferrimagnetic", "kind_of_order_is_decided_in_this_method": false}, "notes_on_the_results": {"notes": ["The cheapest pair is Ni2–V (3.38 Å), whose exchange takes 3.30 eV.", "The mean distance to the atoms that were nearest to each site goes from 2.06 to 1.97 Å with V on Ni2's site (6 O, which end at 1.69 to 2.10 Å) and from 1.73 to 1.87 Å with Ni on V's site (4 O, which end at 1.78 to 2.03 Å).", "The exchanged atoms' moments: V −0.8 μB, against +0.0 on its own site; Ni −1.8 μB, against +1.7 on its own site. Each is counted in a sphere whose size follows the atom's shortest bond, so part of a change can come from that. It changes the crystal's net moment by −6.00 μB. The crystal's gap in r²SCAN+U is 2.83 eV, and the swap leaves 4.0 electrons in it, about 0.6 eV above the valence band, and 3.0 empty states in it, about 2.3 eV above the valence band. Further empty levels lie down to about 0.3 eV under the conduction band, and further filled levels lie up to about 0.3 eV above the valence band.", "With a U, electrons can settle in several states. Those beside the swap weren't fully searched, and no start moved an electron between atoms, so a lower state may have been missed.", "A learned potential (PET-OMat) gave DFT its first guesses, and found no other low minimum by pushing the atoms around this pair, leaving aside any in which it goes back. Also relaxed: another Ni2–V (3.38 Å), 0.01 eV higher; Ni1–V (3.42 Å), 0.11 eV higher; Ni2–V (3.35 Å), 0.17 eV higher; another Ni2–V (3.35 Å), 0.19 eV higher; Ni2–V (3.43 Å), 0.75 eV higher; another Ni2–V (3.43 Å), 0.76 eV higher; Ni1–V (3.44 Å), 0.79 eV higher.", "The remaining notes are on the crystal's structure and ground state.", "The magnetic order is undecided, since the lowest states are too close to rank with confidence.", "The gap depends on the order: in r²SCAN+U and on the same k-points, another state, with opposed spins and no net moment, has a gap that is 0.07 eV wider."]}, "run_times": {"this_property": ["The learned potential PET-OMat, relaxations of a supercell with an antisite pair (78 atoms, 8 defect positions): 1.8 min on 16 vCPUs (AMD EPYC).", "r²SCAN+U relaxation in a fixed cell, 13 runs (78 atoms, 8 k-points, spin-polarised): from 70 s (5 steps) to 3.2 min (8 steps) on 16 vCPUs (AMD EPYC), summing to 27 min.", "r²SCAN+U single point, 17 runs (spin-polarised): from 37 s (26 atoms, 72 k-points) to 86 s (78 atoms, 8 k-points) on 16 vCPUs (AMD EPYC), summing to 18 min.", "r²SCAN+U single point (26 atoms, 24 k-points, spin-polarised): 23 s on 4 vCPUs (AMD EPYC).", "r²SCAN+U single point, 3 runs (78 atoms, 24 k-points, spin-polarised): 1.8 to 1.9 min each on 16 vCPUs (AMD EPYC), summing to 5.5 min.", "r²SCAN+U relaxation in a fixed cell (78 atoms, 8 k-points, spin-polarised, 4 steps): 66 s on 16 vCPUs (AMD EPYC).", "Together these used 14 vCPU-hours.", "Its runs, timed or not, include those on the perfect crystal."]}}